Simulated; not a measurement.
{"material": "amorphous SiO₂/largely crystalline HfO₂ with an oxide layer of 50% Ca and 50% Sm", "family": "dipole layers between amorphous silica and largely crystalline hafnia", "design": {"dopant": "Sm", "codopant": "Ca", "share": 50}, "added_cations_1e14_per_cm2": {"Ca": 3.63, "Sm": 3.63}, "method": "Learned potentials made this structure. NEP89 quenched the two films, and PET-MAD relaxed them, and then, with every mass set to 25 u, melted the middle of the stack at 5000 K, held it at 3200 K for 4.5 ps, cooled it to 1400 K in 9 ps and then to 100 K, and relaxed it. r²SCAN in our DFT code at 500 eV (PAW, Γ point, dipole correction) then relaxed it for up to 12 steps, towards 0.12 eV/Å. Atoms tagged 0 stayed where the potentials put them, and those tagged 2 moved as one body. The undoped stacks' and crystalline oxides' values were calculated beforehand in our DFT code, with the same PAW files. A threshold shift is the vacuum step of a blank, which is the same stack with a layer of HfO₂, less this stack's. The learned potential is poor for open 4f shells, so it melted Y in place of Sm, and only the DFT relaxation tells the two apart. There Sm is trivalent, with its 4f electrons held in the core, so their levels are left out of the gap.", "check_against_measurements": "This method missed its check: for six elements, differences between mean shifts were 0.32 V off, where 0.25 was allowed and predicting no change gives 0.44. That supports a large change's direction, and not its size. The other quantities are unchecked. No measured shift was compared for Ca. No measured shift was compared for Sm.", "limits": "There is no silicon channel, gate metal or fixed charge, and the layer was put at the interface by hand. The potentials have no explicit long-range electrostatics. PET-MAD's energies favour large dipoles more than r²SCAN's do, so it probably exaggerates differences between layers. The slab's free faces can set its gap. The melt's height is fixed by an assumed volume for each oxide, which the added thickness mostly repeats.", "note": "This is one small glass. Its step scatters from glass to glass by 0.6 to 1.2 V, depending on the layer, so only the mean of many is a prediction. A state's shares are as our DFT code divides it among the atoms, and another division would give other shares.", "caution": "Some of these results are doubtful; see the notes after them.", "zero_of_the_shifts": "The blank only adds HfO₂ to HfO₂, which should shift nothing, yet its vacuum step lies 0.26 ± 0.05 V from that of the stack with no layer, for an unknown cause. So the zero of these shifts is unsure by about that much, and those from the blank were mostly more negative than the measured ones.", "threshold_shift_of_all_cells_V": {"mean": -0.645, "standard_error": 0.078, "cells": 128, "mean_from_the_stack_with_no_layer": -0.38}, "r2SCAN": {"vacuum_step_hafnia_less_silica_eV": -1.93, "slab_gap_eV": 3.941, "highest_filled_state_shares": {"Si": 0.03, "O": 0.94, "Hf": 0.0, "Ca": 0.02, "Sm": 0.0}, "lowest_empty_state_shares": {"Si": 0.0, "O": 0.39, "Hf": 0.61, "Ca": 0.0, "Sm": 0.0}, "threshold_shift_V": -0.471, "largest_force_left_eV_per_angstrom": 0.603, "dopants": {"Ca": {"effective_coordination_number": 4.58, "oxygen_bond_angstrom": 2.341, "share_of_its_oxygens_on_Si": 0.61, "share_of_its_oxygens_on_Hf": 0.5}, "Sm": {"effective_coordination_number": 5.27, "oxygen_bond_angstrom": 2.339, "share_of_its_oxygens_on_Si": 0.61, "share_of_its_oxygens_on_Hf": 0.57}}, "Si_O_Si_bridges": 40, "oxygens_on_one_Si": 17, "O_O_bonds": 0}, "structure_from_the_learned_potentials": {"cell_angstrom": [10.5, 10.5, 29.0], "elements": "Si O O O O O Si Si Si O O Si O O O O Si O Si O O Si Si O O O Si O O Si O O Si Si O Si O Si O O Si Si Si O O O O O Si O O O O O O O O O Si O O O Si O Si O Si O O O Si O Hf Hf Hf O O O O O O O O O O O O Hf Hf Hf O O Hf Hf Hf O Hf Hf O Hf Hf O O O O O Hf O O O Hf Hf O Hf O O O Hf O Hf O O O O O O O O Hf O O O O O O Hf Hf Hf O Hf O O O O O Ca O O O O Ca Sm Ca Sm O Sm Sm Ca O O O O", "tags": "111000101110100101011000000101000111100011001001010100101011011010010101222211222112211111121122212121211122111121112212211112222212212122211122111111111111111111", "positions_angstrom": [[8.562, 4.047, 10.995], [8.99, 5.187, 9.895], [5.976, 0.901, 10.295], [1.648, 9.165, 5.624], [3.771, 7.743, 5.246], [7.476, 1.032, 5.887], [3.458, 4.309, 14.897], [8.667, 5.42, 8.3], [8.26, 5.564, 13.936], [4.69, 5.041, 15.782], [5.114, 3.056, 11.347], [5.131, 8.196, 6.033], [10.447, 0.722, 12.785], [7.151, 5.95, 8.18], [3.136, 3.356, 7.19], [5.763, 9.33, 12.234], [9.757, 3.975, 6.278], [8.317, 4.898, 12.379], [4.71, 3.02, 7.162], [8.082, 9.055, 13.012], [1.808, 4.526, 9.227], [0.182, 9.459, 6.24], [2.316, 7.725, 5.942], [6.136, 0.165, 7.909], [9.752, 8.157, 5.903], [8.655, 4.036, 7.467], [6.038, 0.501, 6.35], [0.84, 9.279, 14.513], [9.465, 2.635, 5.473], [2.267, 5.649, 10.362], [4.958, 1.707, 6.224], [1.26, 6.576, 5.523], [10.224, 6.617, 6.088], [0.084, 0.27, 14.341], [4.649, 4.1, 13.469], [5.935, 2.482, 10.052], [9.601, 6.492, 14.253], [5.891, 5.716, 7.192], [1.317, 1.88, 8.491], [0.708, 3.971, 6.995], [5.931, 9.979, 9.408], [4.687, 4.588, 11.907], [0.189, 0.71, 8.65], [9.818, 6.382, 7.659], [8.082, 0.721, 11.684], [0.458, 9.828, 7.816], [9.933, 0.17, 5.524], [7.32, 3.306, 10.232], [9.016, 1.282, 6.241], [5.582, 5.87, 11.731], [6.062, 6.858, 6.017], [10.339, 0.509, 10.202], [9.345, 1.273, 7.861], [4.539, 5.926, 8.083], [4.457, 9.359, 10.025], [2.402, 7.455, 7.553], [1.132, 6.244, 11.331], [9.585, 5.311, 5.35], [9.615, 1.184, 11.481], [3.151, 6.934, 9.814], [4.741, 8.423, 7.604], [3.422, 8.121, 12.448], [7.099, 10.268, 12.602], [5.104, 2.772, 8.706], [4.149, 9.359, 11.675], [5.697, 9.625, 5.527], [1.774, 3.389, 8.06], [9.599, 2.828, 11.347], [5.662, 4.224, 6.592], [7.094, 6.714, 14.0], [3.788, 7.325, 8.36], [7.046, 8.929, 9.786], [4.444, 4.574, 23.314], [7.944, 9.827, 23.332], [6.194, 1.91, 22.217], [7.944, 0.795, 21.94], [2.706, 7.24, 20.132], [3.59, 0.111, 15.714], [6.196, 8.532, 23.701], [4.445, 3.321, 21.729], [7.948, 8.576, 21.747], [8.291, 8.279, 17.882], [7.88, 0.469, 18.886], [6.192, 5.722, 23.747], [6.191, 0.476, 23.753], [6.097, 2.142, 20.119], [2.354, 4.183, 16.272], [6.412, 4.296, 16.701], [4.17, 8.692, 19.659], [6.248, 7.957, 17.608], [6.336, 8.083, 19.782], [4.444, 0.794, 21.932], [0.939, 8.055, 19.547], [1.143, 3.886, 19.637], [4.443, 9.828, 23.329], [0.944, 0.795, 21.933], [0.944, 4.576, 23.319], [7.986, 2.338, 19.434], [4.446, 8.574, 21.745], [2.139, 9.175, 16.086], [7.942, 4.574, 23.317], [9.921, 2.127, 20.087], [2.694, 0.478, 23.75], [7.9, 4.337, 14.973], [5.142, 9.907, 18.344], [10.266, 9.797, 19.554], [2.696, 7.164, 22.226], [9.69, 3.282, 23.692], [8.093, 3.756, 18.082], [0.593, 5.587, 18.801], [4.354, 3.01, 19.407], [1.12, 0.772, 19.237], [9.697, 8.535, 23.703], [8.296, 9.164, 19.649], [1.036, 2.622, 18.107], [3.947, 1.888, 17.737], [7.944, 6.05, 21.934], [9.693, 1.913, 22.221], [5.42, 4.271, 18.385], [9.695, 7.165, 22.227], [2.696, 5.723, 23.747], [2.431, 9.733, 19.661], [6.339, 9.218, 16.033], [9.575, 7.387, 20.114], [2.528, 2.04, 20.146], [2.695, 3.283, 23.685], [0.939, 3.322, 21.735], [9.695, 0.478, 23.754], [2.694, 1.911, 22.215], [7.943, 3.322, 21.732], [2.957, 4.51, 19.315], [9.694, 5.723, 23.747], [0.946, 6.047, 21.933], [1.521, 0.246, 17.374], [0.944, 8.573, 21.745], [5.246, 0.523, 16.729], [0.944, 9.829, 23.328], [6.195, 7.165, 22.225], [6.193, 3.28, 23.686], [2.22, 2.066, 16.452], [6.355, 2.184, 16.315], [1.375, 7.953, 17.586], [4.445, 6.047, 21.928], [2.694, 8.535, 23.699], [4.348, 7.412, 18.081], [8.898, 5.966, 18.34], [0.878, 1.463, 15.068], [6.484, 0.871, 13.656], [2.634, 5.419, 14.022], [3.509, 0.256, 12.141], [8.055, 2.037, 14.887], [2.742, 6.012, 17.483], [4.779, 6.851, 13.994], [1.497, 7.025, 13.266], [3.434, 2.625, 14.857], [4.507, 1.756, 13.182], [8.34, 8.406, 15.005], [7.148, 7.409, 11.392], [3.224, 4.719, 11.287], [3.036, 7.572, 15.505], [9.139, 0.055, 15.041], [6.999, 6.237, 16.962]]}, "structure_after_r2SCAN": {"cell_angstrom": [10.5, 10.5, 29.0], "elements": "Si O O O O O Si Si Si O O Si O O O O Si O Si O O Si Si O O O Si O O Si O O Si Si O Si O Si O O Si Si Si O O O O O Si O O O O O O O O O Si O O O Si O Si O Si O O O Si O Hf Hf Hf O O O O O O O O O O O O Hf Hf Hf O O Hf Hf Hf O Hf Hf O Hf Hf O O O O O Hf O O O Hf Hf O Hf O O O Hf O Hf O O O O O O O O Hf O O O O O O Hf Hf Hf O Hf O O O O O Ca O O O O Ca Sm Ca Sm O Sm Sm Ca O O O O", "tags": "111000101110100101011000000101000111100011001001010100101011011010010101222211222112211111121122212121211122111121112212211112222212212122211122111111111111111111", "positions_angstrom": [[8.697, 4.03, 10.89], [9.052, 5.251, 9.871], [6.103, 0.996, 10.323], [1.648, 9.165, 5.624], [3.771, 7.743, 5.246], [7.476, 1.032, 5.887], [3.895, 4.536, 14.797], [8.667, 5.42, 8.3], [8.587, 5.585, 13.774], [5.171, 5.157, 15.73], [5.197, 3.189, 11.303], [5.131, 8.196, 6.033], [10.756, 0.907, 12.698], [7.151, 5.95, 8.18], [3.136, 3.356, 7.19], [5.894, 9.593, 12.312], [9.757, 3.975, 6.278], [8.532, 4.764, 12.324], [4.71, 3.02, 7.162], [8.319, 9.135, 12.917], [1.928, 4.48, 9.254], [0.182, 9.459, 6.24], [2.316, 7.725, 5.942], [6.136, 0.165, 7.909], [9.752, 8.157, 5.903], [8.655, 4.036, 7.467], [6.038, 0.501, 6.35], [1.119, 9.205, 14.287], [9.465, 2.635, 5.473], [2.33, 5.662, 10.329], [4.958, 1.707, 6.224], [1.26, 6.576, 5.523], [10.224, 6.617, 6.088], [0.505, 0.268, 14.18], [4.984, 4.524, 13.391], [6.005, 2.566, 10.022], [9.966, 6.46, 14.041], [5.891, 5.716, 7.192], [1.317, 1.88, 8.491], [0.708, 3.971, 6.995], [6.102, 10.063, 9.438], [4.89, 4.782, 11.794], [0.189, 0.71, 8.65], [9.818, 6.382, 7.659], [8.252, 0.966, 11.911], [0.458, 9.828, 7.816], [9.933, 0.17, 5.524], [7.432, 3.317, 10.145], [9.016, 1.282, 6.241], [5.86, 5.928, 11.338], [6.062, 6.858, 6.017], [10.338, 0.416, 10.189], [9.345, 1.273, 7.861], [4.539, 5.926, 8.083], [4.677, 9.385, 10.028], [2.402, 7.455, 7.553], [1.099, 6.204, 11.191], [9.585, 5.311, 5.35], [9.782, 1.256, 11.449], [3.166, 6.994, 9.818], [4.741, 8.423, 7.604], [3.705, 8.128, 12.395], [7.312, 10.356, 12.721], [5.104, 2.772, 8.706], [4.326, 9.411, 11.643], [5.697, 9.625, 5.527], [1.774, 3.389, 8.06], [9.813, 2.855, 11.095], [5.662, 4.224, 6.592], [7.458, 6.75, 13.76], [3.788, 7.325, 8.36], [7.288, 9.1, 9.817], [5.023, 4.817, 23.073], [8.523, 10.07, 23.091], [6.773, 2.153, 21.976], [8.523, 1.038, 21.699], [3.24, 7.45, 19.883], [4.166, 0.467, 15.365], [6.775, 8.775, 23.46], [5.024, 3.564, 21.488], [8.527, 8.819, 21.506], [8.836, 8.476, 17.629], [8.468, 0.672, 18.625], [6.771, 5.964, 23.506], [6.77, 0.719, 23.512], [6.68, 2.311, 19.894], [2.872, 4.291, 16.205], [6.943, 4.464, 16.568], [4.74, 8.894, 19.426], [6.77, 8.12, 17.414], [6.925, 8.397, 19.559], [5.023, 1.037, 21.691], [1.499, 8.293, 19.299], [1.706, 4.068, 19.373], [5.023, 10.071, 23.088], [1.523, 1.038, 21.692], [1.523, 4.819, 23.078], [8.548, 2.539, 19.182], [5.025, 8.817, 21.504], [2.604, 9.504, 15.835], [8.522, 4.817, 23.076], [10.477, 2.354, 19.868], [3.273, 0.721, 23.509], [8.317, 4.417, 14.874], [5.608, 10.035, 17.985], [10.826, 10.024, 19.302], [3.275, 7.407, 21.985], [10.27, 3.525, 23.451], [8.699, 3.982, 17.871], [1.146, 5.767, 18.549], [4.952, 3.218, 19.17], [1.716, 0.967, 19.076], [10.276, 8.778, 23.462], [8.859, 9.377, 19.391], [1.567, 2.74, 17.884], [4.561, 2.141, 17.464], [8.524, 6.293, 21.693], [10.272, 2.156, 21.98], [6.094, 4.521, 18.33], [10.275, 7.408, 21.986], [3.275, 5.966, 23.506], [2.999, 9.935, 19.52], [6.848, 9.305, 15.788], [10.14, 7.609, 19.865], [3.118, 2.25, 19.921], [3.274, 3.526, 23.444], [1.518, 3.565, 21.494], [10.274, 0.72, 23.513], [3.273, 2.154, 21.974], [8.523, 3.565, 21.491], [3.518, 4.678, 19.088], [10.273, 5.966, 23.506], [1.525, 6.29, 21.692], [2.306, 0.413, 17.274], [1.524, 8.816, 21.504], [5.878, 0.639, 16.346], [1.523, 10.072, 23.087], [6.774, 7.408, 21.984], [6.772, 3.523, 23.445], [2.848, 2.23, 16.292], [6.961, 2.357, 16.243], [1.817, 8.231, 17.313], [5.024, 6.29, 21.687], [3.273, 8.778, 23.458], [5.017, 7.443, 18.064], [9.474, 6.156, 18.103], [1.61, 1.138, 14.931], [6.748, 0.881, 13.89], [3.031, 5.82, 14.255], [3.506, 0.239, 12.021], [8.495, 2.17, 14.633], [3.28, 6.272, 17.258], [5.157, 7.086, 13.957], [1.686, 7.065, 13.094], [3.629, 2.922, 14.531], [4.67, 1.668, 13.091], [8.872, 8.424, 14.942], [7.479, 7.454, 11.259], [3.339, 4.938, 11.387], [3.842, 8.088, 15.567], [9.585, 0.19, 14.938], [7.588, 6.436, 16.691]]}, "notes_on_the_results": {"known_limit": "Where our DFT code holds a lanthanide's 4f shell in the core, it uses pslibrary's PAW files with an added f projector. That projector was set by agreement with VASP, so a repeat in VASP isn't wholly independent. "}, "run_times": ["melt and quench of 2 cells with the learned potential PET-MAD, 64 runs (162 atoms): 2,143 to 5,808 s each on 4 vCPUs (AMD EPYC, Intel Xeon).", "r²SCAN relaxation in our DFT code, 128 runs (162 atoms): 126 to 911 s each on 16 vCPUs (AMD EPYC, Intel Xeon).", "HSE06 single point in our DFT code, 4 runs (162 atoms): 661 to 1,191 s each on 16 vCPUs (AMD EPYC, Intel Xeon)."]}